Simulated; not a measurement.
{"formula": "La2Y3Pd2", "space_group": "C2/m", "property": "surface energy and work function", "of": {"face": "(2 0 -1)", "terminations": ["half a plane of La, with La at 0.13 Å beneath it as cut", "half a plane of La, with Y at 1.76 Å beneath it as cut"]}, "method": {"name": "r²SCAN on a slab", "program": "dft", "known_error": "In our r²SCAN tests on four faces of Fe and Ni, work functions were 0.25 to 1.0 eV too low, and Fe's mean surface energy matched measurement; other magnets' are untested."}, "notes": ["The slab was started in the crystal's magnetic order, and no other was tried at the face.", "The surface stress is rough: in our test on one face of a metal, it went from 0.8 to 1.9 N/m with the mesh and the thickness.", "The cut leaves half of one plane on each side, and a face that ends in a whole plane can have very different values.", "The cut breaks 23.3 La–Y (3.74 to 3.84 Å), 3.1 La–La (3.69 Å), 3.1 La–Pd (3.13 Å) and 3.1 Y–Y (3.66 Å) bonds per nm², for the two new faces together.", "The slab's two sides differ, so its energy and stress are their means, and any pair of numbers is in the order of the terminations.", "The slab is bare and stoichiometric. A learned potential (PET-OMat) chose its cut and starting positions, from which r²SCAN relaxed it, with its middle held. A reconstruction may have been missed, and no other thickness was tried.", "The remaining notes are on the crystal's structure and ground state.", "r²SCAN can give a metal moments that are too large, or that the real one lacks, and can choose the wrong order."], "structure": {"cell": {"a": 12.805, "b": 3.789, "c": 9.329, "beta": 117.73}, "sites": [["La", "4i", 0.3384, 0, 0.1875], ["Y", "2a", 0, 0, 0], ["Y", "4i", 0.1161, 0, 0.4376], ["Pd", "4i", 0.3358, 0, 0.76]], "relaxed_in": "r²SCAN", "starting_structure": "a calculated one from the Alexandria database", "slab": {"atoms": 28, "thickness_A": 12.4, "surface_cell": {"a": 3.79, "b": 17.02, "gamma": 90.0}}}, "values": {"mean_surface_energy_J_per_m2": 0.95, "work_function_eV": [2.75, 2.82], "mean_tensile_surface_stress_averaged_over_directions_N_per_m": 0.2, "outer_atoms_move_out_from_slab_middle_A": [{"La": -0.09}, {"La": -0.38}]}, "ground_state": {"method": "r²SCAN", "program": "dft", "energy_above_hull_meV_per_atom": 17, "magnetic_order": "ferromagnetic"}, "notes_on_the_results": {"notes": ["Another cut of this face gives 0.9 J/m², as the mean of its two sides.", "Another cut of this face gives 1.0 J/m²."]}, "run_times": {"this_property": ["The learned potential PET-OMat, first guess at the structure, which DFT may not use (7 atoms): 11 s on 4 vCPUs (AMD EPYC).", "The learned potential PET-OMat, screening and relaxations of candidate slabs, 3 runs (at most 96 atoms): from 24 s (1 face) to 1.7 min (15 faces) on 16 vCPUs (Intel Xeon), summing to 2.5 min.", "r²SCAN relaxation in a fixed cell, 7 runs (spin-polarised, cell with vacuum): from 2.1 min (14 atoms, 60 k-points, 6 steps) to 10 min (28 atoms, 30 k-points, 8 steps) on 16 vCPUs, summing to 28 min.", "r²SCAN single point, 13 runs (spin-polarised): from 84 s (14 atoms, 135 k-points, cell with vacuum) to 7.3 min (28 atoms, 60 k-points, cell with vacuum) on 16 vCPUs, summing to 49 min.", "Together these used 21 vCPU-hours.", "These runs were for 7 cuts of its faces together."]}}